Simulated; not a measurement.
{"formula": "Sc2RhAl", "space_group": "P4/mmm", "property": "Bader charges", "method": {"name": "r²SCAN, with Bader's analysis of the density", "program": "our DFT code", "known_error": "In our tests on over 100 crystals, our DFT code's and VASP's mean charges of an element differed by 0.01 e in the median, and by about 0.3 e at most, in perchlorates, where our DFT code's match a calculation with all the electrons."}, "notes": ["A Bader charge is not an oxidation state: in a salt it's usually smaller, and in an alloy it also counts how the atoms share the space.", "Our own script averages the atoms' charges, and gives any maximum of the density on a bond between two like atoms of a non-metal or metalloid to those atoms.", "Electrons between the atoms, as in an electride, count as an atom's unless the density has a maximum there."], "structure": {"cell": {"a": 3.299, "c": 6.598}, "sites": [["Sc", "2g", 0, 0, 0.2334], ["Rh", "1c", 0.5, 0.5, 0], ["Al", "1d", 0.5, 0.5, 0.5]], "relaxed_in": "r²SCAN", "starting_structure": "a calculated one from the Alexandria database"}, "values": {"mean_charges_e": {"Sc": 1.47, "Rh": -1.85, "Al": -1.08}, "mean_basin_volumes_Å3": {"Sc": 11.2, "Rh": 25.2, "Al": 24.2}}, "ground_state": {"method": "r²SCAN", "program": "our DFT code", "energy_above_hull_meV_per_atom": 30, "magnetic_order": "none"}, "run_times": {"this_property": ["Our DFT code, r²SCAN single point with Bader charges (4 atoms, 2,744 k-points): 15 s on 4 vCPUs (AMD EPYC)."]}}